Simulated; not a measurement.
{"formula": "Ca3Cu2O4Cl2", "space_group": "I4/mmm", "property": "Bader charges", "method": {"name": "r²SCAN+U (U = 3 eV on Cu), with Bader's analysis of the density", "program": "our DFT code", "known_error": "In our tests on over 100 crystals, our DFT code's and VASP's mean charges of an element differed by 0.01 e in the median, and by about 0.3 e at most, in perchlorates, where our DFT code's match a calculation with all the electrons."}, "notes": ["A Bader charge is not an oxidation state: in a salt it's usually smaller, and in an alloy it also counts how the atoms share the space.", "Our own script averages the atoms' charges, and gives any maximum of the density on a bond between two like atoms of a non-metal or metalloid to those atoms.", "The remaining notes are on the crystal's structure and ground state.", "In our tests on ten oxides and oxychlorides of divalent Cu, the gap in r²SCAN with a U missed measured ones by 0.4 eV on average, and was from 1.0 too narrow to 0.4 too wide.", "r²SCAN+U can choose the wrong magnetic order, or give one to a crystal that really has none."], "structure": {"cell": {"a": 3.853, "c": 21.43}, "sites": [["Ca", "2a", 0, 0, 0], ["Ca", "4e", 0, 0, 0.1458], ["Cu", "4e", 0, 0, 0.4283], ["O", "8g", 0, 0.5, 0.0741], ["Cl", "4e", 0, 0, 0.2994]], "relaxed_in": "r²SCAN+U (U = 3 eV on Cu)", "starting_structure": "a calculated one from the Materials Project"}, "values": {"mean_charges_e": {"Ca": 1.59, "Cu": 1.06, "O": -1.32, "Cl": -0.82}, "mean_basin_volumes_Å3": {"Ca": 12.0, "Cu": 10.0, "O": 12.2, "Cl": 27.3}}, "ground_state": {"method": "r²SCAN+U", "program": "our DFT code", "energy_above_hull_meV_per_atom": 0, "magnetic_order": "antiferromagnetic"}, "run_times": {"this_property": ["Our DFT code, r²SCAN+U single point with Bader charges (22 atoms, 128 k-points, spin-polarised): 23 s on 16 vCPUs (AMD EPYC)."]}}